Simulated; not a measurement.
{"formula": "Sc2NiIr3", "space_group": "R-3m", "property": "Mössbauer parameters", "of": {"nucleus": "193Ir"}, "method": {"name": "r²SCAN", "program": "dft", "known_error": "These runs use's own PAW data, which differ from the ground state's."}, "notes": ["Spin–orbit coupling is left out, which can move the gradients at and beside Ir. In our tests it moved some heavy elements' by next to nothing, and Bi's in Bi₂Se₃ by over half."], "values": {"sites": {"Ir": {"isomer_shift_mm_per_s": 1.32, "quadrupole_splitting_mm_per_s": -4.03, "Vzz_1e21_V_per_m2": -24.8, "asymmetry": 0.57, "Vzz_axis": "at 45° to its shortest bond (to Ni)"}}}, "structure": {"cell": {"a": 5.239, "c": 11.904}, "sites": [["Sc", "6c", 0, 0, 0.3738], ["Ni", "3a", 0, 0, 0], ["Ir", "9d", 0.5, 0, 0.5]], "relaxed_in": "r²SCAN", "starting_structure": "a guess, made by putting other elements into a known structure and scaling its cell"}, "ground_state": {"method": "r²SCAN", "program": "dft", "energy_above_hull_meV_per_atom": 8, "magnetic_order": "none"}, "notes_on_the_results": {"notes": ["The parameters are for atoms at rest. Velocities are for the γ ray of 73 keV. The splitting has the sign of eQVzz, for the ground level's tabulated quadrupole moment Q of +751 mb (Stone, IAEA, INDC(NDS)-0833, 2021).", "By Löwdin's projections in the DFT code, Ir's d orbitals hold 8.06 electrons, and dxy + dx²−y² − (dxz + dyz)/2 − dz² is +0.23, with z along the axis of Vzz. These counts move charge from anions to cations, so they compare only between sites with like neighbours, and to about 0.03 electron. A positive imbalance makes Vzz more positive, but uneven p orbitals, which aren't counted, often outweigh it.", "The isomer shift is against Ir metal, from the density at the nucleus by a straight line that is fitted to the measured shifts of 7 sites. So few sites make the known error itself unsure, and five of them are complex ions, which we calculated in salts of our own choice."]}, "run_times": {"this_property": ["r²SCAN single point with electric field gradients (6 atoms, 17×17×17 k-mesh): 66 s on 4 vCPUs (Intel Xeon).", "r²SCAN single point with electric field gradients on a coarser k-mesh as a check (6 atoms, 13×13×13 k-mesh): 86 s on 4 vCPUs (Intel Xeon).", "r²SCAN single point (6 atoms, 10×10×10 k-mesh): 17 s on 4 vCPUs (AMD EPYC).", "Together these used 11 vCPU-minutes."]}}